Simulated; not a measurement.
{"formula": "TiV2Co", "space_group": "Immm", "property": "orbital make-up of the electronic states", "method": {"name": "r²SCAN, with Löwdin's projections of the states", "program": "our DFT code", "known_error": "In our tests on 61 crystals, our DFT code and VASP agreed within 0.05 eV on a centre and 1 point on a share nine times in ten, but another choice of orbitals often changes a share by 10 to 60% of itself, and typically moves a centre by 0.1 eV, or by 0.3 for an early metal's d and 0.7 for a metal's p."}, "notes": ["Our DFT code projects the states on free atoms' orbitals, made orthogonal by Löwdin's method, and our own script averages over energy, so counts and shares are approximate.", "A shell's centre is the mean energy of the middle 80% of its filled states, over all its element's atoms, and its marks are the means around their 10% and 90% points. Its count includes its share of the bonds, so a formally empty shell has one too.", "Energies are from the Fermi level, and states are counted down to −12 eV, or −17 for Ti 3d and V 3d. A shell may have gaps between its marks, so its centre is a mean and needn't be a level. Weight in a distant band can pull a mark far out, and the centre too.", "Densities of states are of both spins, and are converged to about 5%, except beside narrow peaks and in dips. Those at the Fermi level are averaged over about 0.1 eV, so beside a steep edge they take in its tail.", "The rest of the states lies in shells that aren't named, such as most elements' outer s, or in no orbital, as between the atoms. Most metals' empty p shells aren't projected on, so their neighbours' counts and shares take in part of that weight.", "The remaining notes are on the crystal's structure and ground state.", "r²SCAN puts the magnetic metals Cr, Fe and Co too low in energy beside many of their compounds, so one that has been made can seem unstable, most of all where that element is among its competing phases.", "r²SCAN can give a metal moments that are too large, or that the real one lacks, and can choose the wrong order."], "values": {"filled_shells": {"Ti 3d": {"electrons_per_atom": 2.9, "centre_eV": -2.06, "lower_mark_eV": -3.8, "upper_mark_eV": -0.5}, "V 3d": {"electrons_per_atom": 4.0, "centre_eV": -1.64, "lower_mark_eV": -3.4, "upper_mark_eV": -0.4}, "Co 3d": {"electrons_per_atom": 7.8, "centre_eV": -2.61, "lower_mark_eV": -3.8, "upper_mark_eV": -1.3}}, "states_at_the_fermi_level_per_eV_per_atom": 0.89, "mean_states_per_eV_per_atom_in_ranges_from_the_fermi_level": {"−1.5 to 0 eV": 1.15, "−0.3 to 0 eV": 0.84, "0 to 0.3 eV": 0.84, "0 to 1.5 eV": 1.25}, "shares_at_the_fermi_level_percent": {"V 3d": 55, "Ti 3d": 20, "Co 3d": 12, "the rest": 13}, "states_at_the_fermi_level_per_eV_per_atom_of_its_element": {"Ti 3d": 0.71, "V 3d": 0.97, "Co 3d": 0.44}}, "structure": {"cell": {"a": 2.979, "b": 4.051, "c": 8.792}, "sites": [["Ti", "2a", 0, 0, 0], ["V", "4j", 0.5, 0, 0.2593], ["Co", "2c", 0.5, 0.5, 0]], "relaxed_in": "r²SCAN", "starting_structure": "a calculated one from the Alexandria database"}, "ground_state": {"method": "r²SCAN", "program": "our DFT code", "energy_above_hull_meV_per_atom": 71, "magnetic_order": "ferromagnetic"}, "notes_on_the_results": {"notes": ["Within 1.5 eV of the Fermi level the density of states, per eV and atom and averaged over about 0.1 eV, is highest (1.83) at +1.00 eV. Within 1.5 eV of the Fermi level it is lowest (0.75) at −0.35 eV."]}, "run_times": {"this_property": ["Our DFT code, r²SCAN single point with density of states (4 atoms, 13×13×13 k-mesh, 23×23×23 k-mesh for the density of states, spin-polarised): 60 s on 16 vCPUs (AMD EPYC)."]}}